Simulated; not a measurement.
{"formula": "LaPd2SnSb", "space_group": "P4/nmm", "property": "band gap", "method": {"name": "HSE06, without phonons or spin–orbit coupling", "program": "dft", "known_error": "In our tests HSE06 closed several narrow gaps, of up to 0.3 eV, and an optical one of 0.75 eV. A zero can also be false where the real crystal has a lower symmetry."}, "structure": {"origin_choice": 2, "cell": {"a": 4.72, "c": 10.343}, "sites": [["La", "2c", 0.25, 0.25, 0.2455], ["Pd", "2a", 0.75, 0.25, 0], ["Pd", "2c", 0.25, 0.25, 0.6229], ["Sn", "2c", 0.25, 0.25, 0.8771], ["Sb", "2b", 0.75, 0.25, 0.5]], "relaxed_in": "r²SCAN", "starting_structure": "a calculated one from the Open Quantum Materials Database"}, "values": {"band_gap_eV": 0.0, "band_gap_with_spin_orbit_eV": null}, "ground_state": {"method": "r²SCAN", "program": "dft", "energy_above_hull_meV_per_atom": 91, "band_gap_eV": 0.0, "band_gap_with_spin_orbit_eV": 0.0, "magnetic_order": "none"}, "notes_on_the_results": {"notes": ["HSE06 with spin–orbit coupling wasn't run, since so plain a metal would have no gap with it either."]}, "run_times": {"this_property": ["HSE06 single point with band energies (10 atoms, 64 k-points, bands at 6 k-points): 39 s on 16 vCPUs (Intel Xeon)."]}}